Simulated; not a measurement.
{"formula": "KCuF6", "space_group": "C2/m", "property": "band gap", "method": {"name": "HSE06, without phonons or spin–orbit coupling, but for the values that name the coupling", "program": "dft", "known_error": "In our one test on a compound with trivalent Cu, Ag or Au, the mixed-valent AgO, HSE06's gap was a few tenths of an eV narrower than the measured one, though it often overstates other metals' gaps between d levels."}, "notes": ["If this gap lies between the filled and the empty d levels of Cu, HSE06 may overstate it, since in pyrite it sets such levels over 1 eV farther apart than GW does (Zhang and Jiang, 2021, Front. Chem. 9, 747972).", "Coordinates of k are in the reciprocal axes of the conventional cell."], "structure": {"cell": {"a": 9.057, "b": 5.275, "c": 5.67, "beta": 123.37}, "sites": [["K", "2a", 0, 0, 0], ["Cu", "2d", 0, 0.5, 0.5], ["F", "4i", 0.3872, 0, 0.6726], ["F", "8j", 0.1443, 0.2654, 0.7344]], "relaxed_in": "r²SCAN", "starting_structure": "a calculated one from the Alexandria database"}, "values": {"band_gap_eV": 2.46, "gap_type": "indirect", "valence_top_at": "zone-boundary point k = (0, 0, 0.5)", "conduction_bottom_at": "zone-boundary point k = (0.5, 0.5, −0.5)", "least_direct_gap_eV": 2.64, "least_direct_gap_at": "zone-boundary point k = (0.5, 0.5, −0.5)", "band_gap_with_spin_orbit_eV": 2.46}, "ground_state": {"method": "r²SCAN", "program": "dft", "energy_above_hull_meV_per_atom": 45, "band_gap_eV": 0.99, "magnetic_order": "none"}, "notes_on_the_results": {"notes": ["Spin–orbit coupling doesn't change the gap in r²SCAN on this structure, and so is taken not to change HSE06's.", "In hindsight, the test on AgO probably shows no error of HSE06's."]}, "run_times": {"this_property": ["HSE06 single point with band energies (8 atoms, 5×5×5 k-mesh, bands at 5 k-points): 24 s on 16 vCPUs (Intel Xeon).", "r²SCAN+SOC single point with band energies (8 atoms, 84 k-points, with a search for the band edges over many further k-points): 18 s on 16 vCPUs (Intel Xeon).", "Together these used 11 vCPU-minutes.", "Of these, the runs added for a study of the band edges with spin–orbit coupling (methods run: r²SCAN+SOC) used 4.8 vCPU-minutes.", "A calculation may also rest on runs that weren't added for it."]}}